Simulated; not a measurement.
{"material": "Fm-3m NbC(100) on Fd-3m Ti₂C(100)", "family": "joints between two conductors", "design": {"substrate": "Ti2C", "film": "NbC", "fit": 1}, "method": "One abrupt interface between two stoichiometric slabs in vacuum, at 0 K, with the film strained to the substrate. Indices are on the axes of each space group's standard setting. Each crystal was relaxed beforehand in r²SCAN+rVV10 in VASP. The learned potential PET-MAD ranked its faces and endings, and with D3 chose the arrangement, and but for magnetic metals and some other magnets set the film's thinning and inner displacements and each slab's far face, which DFT holds as they are. r²SCAN+rVV10 in our DFT code (PAW, 480 eV, dipole correction) relaxed up to 6 Å on each side of the interface, and the same atoms of each slab alone, for up to three pairs of endings. The values are those of the pair with the highest work of separation less the cost of its two cuts, which is the potential's less what the bare slabs gain in DFT.", "check_against_measurements": {"summary": "The works were compared with published values for 30 pairs. The 6 pairs of solid elements, whose values rest on estimated surface energies, were 0.27 J/m² off (root mean square), but the 24 of a metal on a carbide, nitride or boride, mostly measured as liquid drops and then raised by 28% (the median by which the solid metals' calculated surface energies exceed their liquids' measured surface tensions), were 1.3 J/m² too high on average, and their differences hardly beat predicting none (1.15 against 1.26 J/m²). The work functions of 41 faces, nearly all of elements, were 0.31 eV off, and 0.11 eV too low on average. Works between other compounds, and the distance, are unchecked. About a fifth of the library was added after this comparison: most of its magnets, ordered alloys and semimetals, every crystal of over 24 atoms, and those with Pr, Nd or a noble gas.", "properties": {"work of separation": {"bar": "missed, with an error in a change of 1.18 J/m², against a bar of 0.45 and 1.44 for predicting no change", "least_change_taken_as_resolved": "1.45 J/m²"}, "contact potential": {"bar": "missed, with an error in a change of 0.41 eV, against a bar of 0.30 and 0.82 for predicting no change", "least_change_taken_as_resolved": "0.45 eV"}}}, "warnings": ["Nothing tests how far the two crystals would react in time, or whether this interface could be grown. Other faces, endings or oxygen contents can give very different values."], "substrate": {"formula": "Ti2C", "space_group": "Fd-3m", "lattice_lengths_A": [8.612, 8.612, 8.612], "face": "(100)", "cells_in_the_ending": 1, "outer_planes_before_relaxing": "Ti₄C₂, Ti₄C₂ at 2.2 Å", "on_the_relaxed_bare_face": "each element's outermost atom lies at a depth of 0.0 Å for C and 0.2 Å for Ti", "bare_work_function_eV": 3.85}, "film": {"formula": "NbC", "space_group": "Fm-3m", "lattice_lengths_A": [4.475, 4.475, 4.475], "face": "(100)", "cells_in_the_ending": 1, "outer_planes_before_relaxing": "NbC, NbC at 2.2 Å", "on_the_relaxed_bare_face": "each element's outermost atom lies at a depth of 0.0 Å for C and 0.2 Å for Nb", "note": "The lattice lengths are the unstrained crystal's, and the bare levels the strained film's.", "bare_work_function_eV": 3.75}, "fit": "4 cells of NbC(100) on 1 of Ti₂C(100), with [01-1] along [011], in 37.1 Å² and 84 atoms; the film is strained by −3.8% and −3.8% in the plane and +1.1% along its normal", "values": {"work_of_separation_J_per_m2": 4.4, "shortest_distance_across_A": 2.1, "contact_potential_eV": -0.1}, "standard_errors": {}, "definitions": {"work_of_separation_J_per_m2": "The energy to part the interface into two relaxed slabs, with the film still strained.", "shortest_distance_across_A": "The shortest distance between an atom of the substrate and one of the film.", "contact_potential_eV": "The film's work function less the substrate's, on the bare faces that join."}, "search": ["the learned potential PET-MAD, with D3's dispersion, relaxed 32 placings, and has a work of separation of 4.83 J/m² for this one", "Ti₂C ends, before relaxing and in one cell of its face, in Ti₄C₂, Ti₄C₂ at 2.2 Å", "NbC ends, before relaxing and in one cell of its face, in NbC, NbC at 2.2 Å"], "other_endings": [], "bonding": "shortest distance across 2.10 Å (C–Ti, the film's atom first); contacts within 1.17 times their covalent radii and 0.7 Å of both atoms' shortest: C–Ti 10.8 per nm² at 2.10–2.17 Å, Nb–C 5.4 per nm² at 2.19 Å", "structure": {"cell_A": [[6.089, 0.0, 0.0], [0.0, 6.089, 0.0], [0.0, 0.0, 38.4]], "symbols": "Ti Ti C C Ti Ti Ti Ti C C Ti Ti Ti Ti C C Ti Ti Ti Ti C C Ti Ti Ti Ti C C Ti Ti Ti Ti C C Ti Ti Nb C Nb C Nb C Nb C Nb C Nb C Nb C Nb C Nb C Nb C Nb C Nb C Nb C Nb C Nb C Nb C Nb C Nb C Nb C Nb C Nb C Nb C Nb C Nb C", "substrate_atoms": 36, "positions_from_the_learned_potential_A": [[6.09, 1.42, 7.26], [0.0, 4.67, 7.25], [4.57, 6.09, 7.03], [1.51, 6.09, 7.03], [3.04, 4.66, 7.18], [3.04, 1.43, 7.18], [1.58, 6.09, 9.24], [4.51, 0.0, 9.24], [3.04, 1.51, 9.24], [3.04, 4.58, 9.24], [4.49, 3.05, 9.25], [1.6, 3.04, 9.25], [3.04, 4.5, 11.33], [3.04, 1.6, 11.33], [1.52, 3.04, 11.35], [4.57, 3.04, 11.35], [6.09, 1.59, 11.4], [0.0, 4.5, 11.4], [4.64, 3.04, 13.45], [1.45, 3.04, 13.45], [0.0, 4.57, 13.49], [0.0, 1.52, 13.49], [1.44, 0.0, 13.51], [4.64, 0.0, 13.52], [0.0, 1.45, 15.59], [0.0, 4.65, 15.58], [4.57, 6.09, 15.6], [1.53, 6.09, 15.6], [3.05, 4.65, 15.63], [3.05, 1.44, 15.63], [1.6, 6.09, 17.74], [4.49, 6.09, 17.74], [3.05, 1.54, 17.71], [3.05, 4.54, 17.71], [4.51, 3.04, 17.79], [1.58, 3.04, 17.79], [4.57, 3.04, 31.12], [3.05, 4.56, 31.37], [3.05, 4.56, 28.95], [4.57, 3.04, 29.01], [4.57, 3.04, 26.73], [3.05, 4.56, 26.73], [3.05, 4.56, 24.5], [4.57, 3.04, 24.43], [4.56, 3.04, 22.13], [3.05, 4.56, 22.22], [3.05, 4.56, 19.91], [4.58, 3.04, 19.87], [1.53, 3.04, 31.12], [0.0, 4.56, 31.37], [0.0, 4.56, 28.95], [1.52, 3.04, 29.01], [1.53, 3.04, 26.73], [0.0, 4.56, 26.73], [0.0, 4.56, 24.48], [1.52, 3.04, 24.43], [1.53, 3.04, 22.13], [0.0, 4.56, 22.21], [0.0, 4.57, 20.03], [1.51, 3.04, 19.87], [4.57, 6.09, 31.12], [3.05, 1.52, 31.37], [3.05, 1.52, 28.95], [4.57, 6.08, 29.01], [4.57, 6.08, 26.73], [3.05, 1.52, 26.73], [3.05, 1.52, 24.5], [4.57, 6.08, 24.44], [4.56, 6.09, 22.15], [3.05, 1.52, 22.22], [3.05, 1.51, 19.91], [4.57, 6.08, 19.89], [1.53, 6.09, 31.12], [0.0, 1.52, 31.37], [0.0, 1.52, 28.95], [1.52, 6.08, 29.01], [1.53, 6.08, 26.73], [0.0, 1.52, 26.73], [0.0, 1.52, 24.48], [1.52, 6.08, 24.43], [1.53, 6.09, 22.15], [0.0, 1.52, 22.21], [0.0, 1.51, 20.03], [1.52, 6.08, 19.89]], "relaxed_positions_A": [[6.09, 1.42, 7.26], [0.0, 4.67, 7.25], [4.57, 6.09, 7.03], [1.51, 6.09, 7.03], [3.04, 4.66, 7.18], [3.04, 1.43, 7.18], [1.58, 6.09, 9.24], [4.51, 0.0, 9.24], [3.04, 1.51, 9.24], [3.04, 4.58, 9.24], [4.49, 3.05, 9.25], [1.6, 3.04, 9.25], [3.04, 4.5, 11.33], [3.04, 1.6, 11.33], [1.52, 3.04, 11.35], [4.57, 3.04, 11.35], [6.09, 1.59, 11.4], [0.0, 4.5, 11.4], [4.65, 3.05, 13.45], [1.44, 3.05, 13.45], [-0.0, 4.57, 13.5], [-0.0, 1.52, 13.5], [1.44, 0.0, 13.54], [4.65, 0.0, 13.54], [-0.0, 1.45, 15.6], [-0.0, 4.64, 15.6], [4.56, 6.09, 15.63], [1.53, 6.09, 15.63], [3.04, 4.64, 15.68], [3.04, 1.45, 15.68], [1.6, 6.09, 17.77], [4.49, 6.09, 17.77], [3.04, 1.54, 17.76], [3.04, 4.55, 17.76], [4.52, 3.05, 17.8], [1.57, 3.05, 17.8], [4.57, 3.05, 31.16], [3.05, 4.57, 31.42], [3.04, 4.57, 28.99], [4.57, 3.04, 29.06], [4.57, 3.05, 26.78], [3.04, 4.57, 26.78], [3.04, 4.57, 24.51], [4.56, 3.05, 24.53], [4.55, 3.05, 22.23], [3.04, 4.57, 22.26], [3.04, 4.57, 19.95], [4.59, 3.05, 19.91], [1.52, 3.05, 31.16], [0.0, 4.57, 31.42], [-0.0, 4.57, 28.99], [1.52, 3.04, 29.06], [1.52, 3.05, 26.78], [0.0, 4.57, 26.78], [0.0, 4.57, 24.45], [1.53, 3.05, 24.53], [1.54, 3.05, 22.23], [0.0, 4.57, 22.24], [-0.0, 4.57, 20.12], [1.5, 3.05, 19.91], [4.57, 6.09, 31.16], [3.05, 1.52, 31.42], [3.04, 1.52, 28.99], [4.57, 6.09, 29.06], [4.57, 6.09, 26.78], [3.04, 1.52, 26.78], [3.04, 1.52, 24.51], [4.56, 6.09, 24.53], [4.55, 6.09, 22.24], [3.04, 1.52, 22.26], [3.04, 1.52, 19.95], [4.58, 6.09, 19.93], [1.52, 6.09, 31.16], [0.0, 1.52, 31.42], [-0.0, 1.52, 28.99], [1.52, 6.09, 29.06], [1.52, 6.09, 26.78], [0.0, 1.52, 26.78], [0.0, 1.52, 24.45], [1.53, 6.09, 24.53], [1.54, 6.09, 22.24], [0.0, 1.52, 22.24], [-0.0, 1.52, 20.12], [1.5, 6.09, 19.93]], "largest_force_eV_per_A": 0.049}, "run_times": ["structure search with the learned potential PET-MAD and D3 (84 atoms): 79 s on 16 vCPUs (AMD EPYC).", "r²SCAN+rVV10 relaxation of a slab in our DFT code, 3 runs (36 to 84 atoms): 87 to 391 s each on 16 vCPUs (Intel Xeon).", "r²SCAN+rVV10 single point of a slab in our DFT code, 3 runs (36 to 84 atoms): 42 to 181 s each on 16 vCPUs (Intel Xeon)."]}